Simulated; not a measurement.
{"formula": "BaY(PO4)2", "space_group": "C2/m", "property": "a calculation that gave no result", "of": {"calculation": "a fit to the energies of spin orders", "settings": {"transition": "Curie"}}, "method": {"name": "a fit to the energies of spin orders, for the crystal as relaxed in r²SCAN", "program": "The DFT code for the ground state"}, "notes": ["The remaining notes are on the crystal's structure and ground state.", "Where the moments lie on non-metals, the gap in r²SCAN can be far narrower than a hybrid functional's.", "r²SCAN can choose the wrong magnetic order, or give one to a crystal that really has none."], "caution": "Some of these results are doubtful; see the notes after them.", "structure": {"cell": {"a": 9.382, "b": 5.444, "c": 7.504, "beta": 95.67}, "sites": [["Ba", "2a", 0, 0, 0], ["Y", "2c", 0, 0, 0.5], ["P", "4i", 0.3462, 0, 0.7564], ["O", "4i", 0.183, 0, 0.7182], ["O", "4i", 0.3731, 0, 0.9666], ["O", "8j", 0.0887, 0.2679, 0.3155]], "relaxed_in": "r²SCAN", "starting_structure": "a calculated one from the Alexandria database"}, "ground_state": {"method": "r²SCAN", "program": "dft", "energy_above_hull_meV_per_atom": 127, "magnetic_order": "ferromagnetic", "kind_of_order_is_decided_in_this_method": false}, "notes_on_the_results": {"notes": ["Those differ slightly, which adds to the error of any difference between the runs, and can by itself fail a check.", "The calculation in r²SCAN gave no ordering temperature. The couplings were to be fitted to the energies of collinear orders. 14 runs were made, in cells of up to 48 atoms, of which 6 are left out, for moments that changed their sizes or directions. The k-meshes have 24 to 48 points. That leaves too few to fix the couplings, so there are no values. Spins that turn over or change size with their order don't follow a Heisenberg model.", "The remaining notes are on the crystal's structure and ground state.", "The crystal's relaxation began in space group P-3m1 with 12 atoms in the primitive cell, and didn't keep that symmetry.", "The magnetic order is undecided, since the lowest states are too close to rank with confidence.", "The gap depends on the order: in r²SCAN and on the same k-points, another state, with opposed spins and no net moment, has a gap that is 0.16 eV wider."]}, "run_times": {"this_calculation": ["r²SCAN single point, 11 runs (spin-polarised): from 27 s (24 atoms, 48 k-points) to 90 s (48 atoms, 36 k-points) on 16 vCPUs (AMD EPYC), summing to 12 min.", "r²SCAN single point, 8 runs (spin-polarised): from 11 s (24 atoms, 48 k-points) to 45 s (48 atoms, 36 k-points) on 16 vCPUs (AMD EPYC), summing to 3.8 min.", "Together these used 4.1 vCPU-hours."]}}